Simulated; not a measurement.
{"formula": "ZnSe", "space_group": "F-43m", "property": "relaxed structure and ground state", "method": {"name": "vdW-DF2", "program": "VASP 6.6.1", "in_general": "The crystal is relaxed with density functional theory in VASP, a plane-wave PAW code, using vdW-DF2, a nonlocal van der Waals functional, with spin. DFT starts from a learned potential's guess (PET-MAD or PET-OMat) where that lies near the starting structure, and from the starting structure too where the guess goes far. A few collinear magnetic orders are tried wherever a moment survives, and the relaxation keeps the starting symmetry unless such an order lowers it. All this is at 0 K, for perfectly ordered crystals, without zero-point energy, spin–orbit coupling or a Hubbard U. VASP gives the energies, forces and stresses, and our own optimiser moves the atoms and the cell, with the stress corrected for the finite cutoff."}, "values": {"volume_Å3_per_atom": 25.6, "density_g_per_cm3": 4.68, "formation_energy_eV_per_atom": -0.747, "band_gap_eV": 0.56, "least_direct_gap_eV": 0.56, "magnetic_order": "none"}, "structure": {"cell": {"a": 5.895}, "sites": [["Zn", "4a", 0, 0, 0], ["Se", "4c", 0.25, 0.25, 0.25]], "relaxed_in": "vdW-DF2", "starting_structure": "a measured one from the Crystallography Open Database", "before_relaxation": {"space_group": "F-43m", "cell": {"a": 5.668}, "sites": [["Zn", "4a", 0, 0, 0], ["Se", "4c", 0.25, 0.25, 0.25]]}}, "measured": ["Measured at an unlisted temperature: a = 5.668 Å (Wyckoff, Crystal Structures, volume 1, 1963; COD 9008857). The relaxed volume is 12.5% larger."], "notes_on_the_results": {"notes": ["Relaxed ZnSe: space group F-43m, 2 atoms in the primitive cell, 25.60 Å³ per atom, 4.68 g/cm³", "Neighbours: Zn has 4 Se at 2.55 Å [ZnSe₄ tetrahedron]. Se has 4 Zn at 2.55 Å.", "Formation energy: −0.747 eV per atom, from hcp Zn (space group P6_3/mmc) and trigonal Se (space group P3_121).", "Magnetism: no moments survive from a start with parallel spins.", "Band gap (vdW-DF2): 0.56 eV, direct, at Γ."]}, "run_times": {"this_calculation": ["VASP, vdW-DF2 single point, 3 runs (2 atoms): from 8 s (5×5×5 k-mesh, spin-polarised, light settings) to 11 s (7×7×7 k-mesh) on 16 vCPUs (AMD EPYC), summing to 30 s.", "The learned potential PET-OMat, finite-difference Hessian to precondition DFT's relaxation (2 atoms): 8 s on 4 vCPUs (AMD EPYC).", "VASP, vdW-DF2 relaxation (2 atoms, 6×6×6 k-mesh, 3 steps): 21 s on 16 vCPUs (Intel Xeon).", "VASP, vdW-DF2 single point with band energies (2 atoms, 7×7×7 k-mesh, bands at 98 k-points): 21 s on 16 vCPUs (AMD EPYC).", "Together these used 20 vCPU-minutes."]}}